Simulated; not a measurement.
{"formula": "Ba2HgO3", "space_group": "R-3m", "property": "electric field gradients and quadrupole couplings", "method": {"name": "r²SCAN", "program": "dft", "known_error": "These runs use's own PAW data, which differ from the ground state's."}, "notes": ["The gradients are for atoms at rest. Vzz is the tensor's principal value of largest size. A coupling is the size of eQVzz/h, for the isotope's tabulated quadrupole moment Q (Stone, IAEA, INDC(NDS)-0833, 2021). A site's number counts its element's sites in the structure's order.", "Spin–orbit coupling is left out, which can move the gradients at and beside Hg. In our tests it moved some heavy elements' by next to nothing, and Bi's in Bi₂Se₃ by over half.", "We haven't compared a gradient at Hg with measurement, so the known error doesn't cover it.", "The remaining notes are on the crystal's structure and ground state.", "The gap in r²SCAN is typically 20 to 30% too narrow, by our tests."], "values": {"sites": {"Ba": {"Vzz_1e21_V_per_m2": 5.72, "asymmetry": 0.0, "isotope": "137Ba", "quadrupole_coupling_size_MHz": 32.6, "highest_NQR_line_MHz": 16.3}, "Hg": {"Vzz_1e21_V_per_m2": -77.8, "asymmetry": 0.0, "Vzz_axis": "along c (towards a neighbouring O)", "isotope": "201Hg", "quadrupole_coupling_size_MHz": 728, "highest_NQR_line_MHz": 364}, "O1": {"Vzz_1e21_V_per_m2": -0.45, "asymmetry": 0.0, "isotope": "17O", "quadrupole_coupling_size_MHz": 0.277, "highest_NQR_line_MHz": 0.083}, "O2": {"Vzz_1e21_V_per_m2": 13.6, "asymmetry": 0.0, "isotope": "17O", "quadrupole_coupling_size_MHz": 8.44, "highest_NQR_line_MHz": 2.53}}}, "structure": {"cell": {"a": 4.028, "c": 29.076}, "sites": [["Ba", "6c", 0, 0, 0.2208], ["Hg", "3a", 0, 0, 0], ["O", "3b", 0, 0, 0.5], ["O", "6c", 0, 0, 0.0675]], "relaxed_in": "r²SCAN", "starting_structure": "a calculated one, made by putting other elements into a structure from the Materials Project or the Crystallography Open Database and relaxing it with the learned potential PET-OMat"}, "ground_state": {"method": "r²SCAN", "program": "dft", "energy_above_hull_meV_per_atom": 8, "magnetic_order": "none"}, "run_times": {"this_property": ["r²SCAN single point with electric field gradients (6 atoms, 392 k-points): 10 s on 4 vCPUs (Intel Xeon)."]}}